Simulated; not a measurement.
{"formula": "Ga2Sn2Bi", "space_group": "P4/mbm", "property": "Bader charges", "method": {"name": "r²SCAN+rVV10, with Bader's analysis of the density", "program": "our DFT code", "known_error": "In our tests on over 100 crystals, our DFT code's and VASP's mean charges of an element differed by 0.01 e in the median, and by about 0.3 e at most, in perchlorates, where our DFT code's match a calculation with all the electrons."}, "notes": ["A Bader charge is not an oxidation state: in a salt it's usually smaller, and in an alloy it also counts how the atoms share the space.", "Our own script averages the atoms' charges, and gives any maximum of the density on a bond between two like atoms of a non-metal or metalloid to those atoms.", "Electrons between the atoms, as in an electride, count as an atom's unless the density has a maximum there.", "The values leave out spin–orbit coupling."], "structure": {"cell": {"a": 8.646, "c": 3.286}, "sites": [["Ga", "4g", 0.1353, 0.6353, 0], ["Sn", "4h", 0.3413, 0.8413, 0.5], ["Bi", "2b", 0, 0, 0.5]], "relaxed_in": "r²SCAN+rVV10", "starting_structure": "a calculated one from the Alexandria database"}, "values": {"mean_charges_e": {"Ga": 0.03, "Sn": -0.02, "Bi": -0.02}, "mean_basin_volumes_Å3": {"Ga": 20.3, "Sn": 25.5, "Bi": 31.2}}, "ground_state": {"method": "r²SCAN+rVV10", "program": "our DFT code", "energy_above_hull_meV_per_atom": 160, "magnetic_order": "none"}, "run_times": {"this_property": ["Our DFT code, r²SCAN+rVV10 single point with Bader charges (10 atoms, 352 k-points): 28 s on 4 vCPUs (AMD EPYC)."]}}